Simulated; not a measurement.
{"formula": "C2H7N4NaO2", "space_group": "Pnma", "property": "electric field gradients and quadrupole couplings", "method": {"name": "r²SCAN+rVV10", "program": "dft", "known_error": "In our tests on 74 crystals, 83 quadrupole couplings of various elements lay typically 10% from the measured ones, and within 25% four times in five, though small ones can be far off."}, "notes": ["The gradients are for atoms at rest. Vzz is the tensor's principal value of largest size. A coupling is the size of eQVzz/h, for the isotope's tabulated quadrupole moment Q (Stone, IAEA, INDC(NDS)-0833, 2021). A site's number counts its element's sites in the structure's order.", "Our tests had no ²H, and no ¹⁴N in a molecule. Where water or a CH₃, NH₃ or NH₄ group turns, a measured coupling is an average, and can be far smaller.", "The remaining notes are on the crystal's structure and ground state.", "The gap in r²SCAN+rVV10 is typically 20 to 30% too narrow, by our tests."], "caution": "Some of these results are doubtful; see the notes after them.", "structure": {"cell": {"a": 6.833, "b": 6.748, "c": 12.01}, "sites": [["Na", "4c", 0.1331, 0.25, 0.2241], ["C", "4c", 0.1182, 0.25, 0.518], ["C", "4c", 0.3339, 0.25, 0.5282], ["O", "8d", 0.1263, 0.5098, 0.7796], ["N", "4c", 0.0169, 0.25, 0.4228], ["N", "4c", 0.3163, 0.25, 0.938], ["N", "4c", 0.3284, 0.25, 0.0469], ["N", "4c", 0.4974, 0.25, 0.8946], ["H", "4c", 0.3751, 0.25, 0.6157], ["H", "8d", 0.0777, 0.0789, 0.7212], ["H", "8d", 0.1028, 0.6197, -0.0115], ["H", "8d", 0.1755, 0.0778, 0.8379]], "relaxed_in": "r²SCAN+rVV10", "starting_structure": "a measured one from the Crystallography Open Database"}, "values": {"sites": {"Na": {"Vzz_1e21_V_per_m2": -0.47, "asymmetry": 0.56, "Vzz_axis": "at 49° to its shortest bond (to O)", "isotope": "23Na", "quadrupole_coupling_size_MHz": 1.18, "highest_NQR_line_MHz": 0.618}, "C1": {"Vzz_1e21_V_per_m2": 1.96, "asymmetry": 0.92}, "C2": {"Vzz_1e21_V_per_m2": 1.0, "asymmetry": 0.2}, "O": {"Vzz_1e21_V_per_m2": -13.6, "asymmetry": 0.83, "isotope": "17O", "quadrupole_coupling_size_MHz": 8.42, "highest_NQR_line_MHz": 2.29}, "N1": {"Vzz_1e21_V_per_m2": -8.35, "asymmetry": 0.45, "isotope": "14N", "quadrupole_coupling_size_MHz": 4.13, "highest_NQR_line_MHz": 3.56}, "N2": {"Vzz_1e21_V_per_m2": -7.44, "asymmetry": 0.8, "isotope": "14N", "quadrupole_coupling_size_MHz": 3.68, "highest_NQR_line_MHz": 3.5}, "N3": {"Vzz_1e21_V_per_m2": -8.71, "asymmetry": 0.49, "isotope": "14N", "quadrupole_coupling_size_MHz": 4.31, "highest_NQR_line_MHz": 3.76}, "N4": {"Vzz_1e21_V_per_m2": -7.05, "asymmetry": 0.66, "isotope": "14N", "quadrupole_coupling_size_MHz": 3.48, "highest_NQR_line_MHz": 3.19}, "H1": {"Vzz_1e21_V_per_m2": 2.83, "asymmetry": 0.05, "isotope": "2H", "quadrupole_coupling_size_MHz": 0.196, "highest_NQR_line_MHz": 0.149}, "H2": {"Vzz_1e21_V_per_m2": 3.47, "asymmetry": 0.13, "isotope": "2H", "quadrupole_coupling_size_MHz": 0.24, "highest_NQR_line_MHz": 0.187}, "H3": {"Vzz_1e21_V_per_m2": 2.84, "asymmetry": 0.03, "isotope": "2H", "quadrupole_coupling_size_MHz": 0.196, "highest_NQR_line_MHz": 0.149}, "H4": {"Vzz_1e21_V_per_m2": 3.65, "asymmetry": 0.12, "isotope": "2H", "quadrupole_coupling_size_MHz": 0.252, "highest_NQR_line_MHz": 0.197}}}, "ground_state": {"method": "r²SCAN+rVV10", "program": "dft", "energy_above_hull_meV_per_atom": 155, "magnetic_order": "none"}, "notes_on_the_results": {"notes": ["Where the asymmetry is near 1, Vzz's sign and axis say little.", "The remaining notes are on the crystal's structure and ground state.", "Its volume ends 7% smaller than in the measured structure from which it began. The calculation leaves out thermal and zero-point expansion."]}, "run_times": {"this_property": ["r²SCAN+rVV10 single point with electric field gradients (64 atoms, 64 k-points): 19 s on 16 vCPUs (AMD EPYC)."]}}